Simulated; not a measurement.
{"material": "Ru(0001) on Ti-ended Ti₅Si₃(0001) (Mn₅Si₃ structure)", "family": "metal films on ceramics with which they would react", "design": {"metal": "Ru(0001)", "substrate": "Ti5Si3(0001):Ti"}, "interface": "Ru(0001) on Ti-ended Ti₅Si₃(0001) (Mn₅Si₃ structure)", "metal_structure": "hcp", "model": "A clean film on a clean face, at 0 K. It is strained to a common cell with at least six of its atoms to a layer, and never to a smaller one or a multiple of that, even where the two lattices match, so it usually meets the face at many different sites. The work of adhesion is the work to part them, or twice the metal's surface energy if that is less. The contact angle follows from it by the Young–Dupré equation.", "method": "r²SCAN+rVV10 with PAW at 450 eV, in the DFT code. The learned potential PET-MAD searched for the face's reconstruction and the film's placing, and DFT relaxed the lowest that it found, with the ceramic's lower half held and the film's outer layers rigid. There is no dipole correction. Each material's crystal and surface energy, and an insulator's band edges, were calculated once beforehand, and aren't among this design's timed runs.", "check_against_measurements": {"summary": "This method failed its check. On 45 pairs that would react, changes in the work of adhesion were 1.3 J/m² from those of liquid drops, mostly read at second hand, where 0.45 was allowed and predicting none gives 0.94. Under half of the large changes had the right sign. The drops' works were divided by 0.78, for temperature. A real drop lies on the products of its reaction, while this film lies on the unreacted crystal. The angle was not scored, and the height and any barrier are unchecked.", "properties": {}}, "warnings": ["This face's ending names its highest atoms, or an ionic crystal's highest cation, which needn't make up its whole outer plane."], "caution": "Some of these results are doubtful; see the notes after them.", "work_of_adhesion_J_per_m2": 4.78, "work_to_part_J_per_m2": 4.78, "work_to_part_before_sides_relax_J_per_m2": 6.7, "work_to_part_by_PET_MAD_J_per_m2": 4.28, "given_back_as_sides_relax_J_per_m2": {"film": 1.65, "ceramic": 0.27}, "contact_angle_degrees": 62, "metal_surface_energy_J_per_m2": 3.24, "ceramic_surface_energy_mean_of_both_faces_J_per_m2": 2.35, "first_layer_above_highest_ceramic_atom_angstrom": 0.96, "first_layer_to_nearest_ceramic_atom": {"Ru–Ti": {"least_angstrom": 2.49, "mean_angstrom": 2.52, "film_atoms": 7, "film_atoms_near_the_least": 7, "near_means_within_angstrom": 0.35}, "Ru–Si": {"least_angstrom": 2.5, "mean_angstrom": 2.94, "film_atoms": 7, "film_atoms_near_the_least": 3, "near_means_within_angstrom": 0.35}}, "in_the_top_angstrom_of_a_cell_of_the_bare_face": "2 Ti", "area_angstrom2": 47.8, "film_principal_strains": [0.042, 0.042], "angle_as_laid_between_film_shortest_in_plane_bond_and_face_shortest_repeat_degrees": 19.1, "k_mesh": [4, 4, 1], "crystals": ["Ti₅Si₃ is indexed in P63/mcm, with a = 7.432 Å, c = 5.100 Å, as DFT relaxed it. It started from the Crystallography Open Database's entry 1541130, which PET-MAD relaxed first."], "structure_relaxed_by_PET_MAD": {"cell_angstrom": [[-3.716, 6.436, 0.0], [-7.432, 0.0, 0.0], [0.0, 0.0, 27.525]], "elements": ["Ti", "Ti", "Ti", "Si", "Si", "Si", "Ti", "Ti", "Ti", "Ti", "Ti", "Si", "Si", "Si", "Ti", "Ti", "Ti", "Ti", "Ti", "Si", "Si", "Si", "Ti", "Ti", "Ti", "Ti", "Ti", "Si", "Si", "Si", "Ti", "Ti", "Ru", "Ru", "Ru", "Ru", "Ru", "Ru", "Ru", "Ru", "Ru", "Ru", "Ru", "Ru", "Ru", "Ru", "Ru", "Ru", "Ru", "Ru", "Ru", "Ru", "Ru", "Ru", "Ru", "Ru", "Ru", "Ru", "Ru", "Ru"], "positions_angstrom": [[-5.559, 0.001, 5.673], [-4.653, 4.814, 5.672], [-8.368, 1.624, 5.672], [-2.872, 0.001, 5.5], [-5.994, 2.489, 5.5], [-9.71, 3.949, 5.503], [-3.716, 2.146, 6.614], [-7.43, 4.292, 6.614], [-1.835, 0.001, 8.087], [-6.514, 1.591, 8.088], [-10.229, 4.846, 8.089], [-4.486, 0.0, 8.052], [-5.188, 3.886, 8.053], [-8.904, 2.551, 8.052], [-7.432, 4.291, 9.327], [-3.716, 2.145, 9.327], [-5.578, 0.003, 10.616], [-4.638, 4.83, 10.616], [-0.93, 1.605, 10.619], [-2.914, -0.003, 10.623], [-5.977, 2.528, 10.624], [-2.254, 3.912, 10.625], [-3.717, 2.146, 11.885], [-7.431, 4.292, 11.906], [-1.807, 0.003, 13.248], [-6.527, 1.57, 13.251], [-2.812, 4.874, 13.248], [-8.157, 6.443, 13.148], [-5.204, 3.847, 13.15], [-1.5, 2.591, 13.148], [-7.427, 4.295, 14.609], [-3.714, 2.144, 14.538], [-6.332, 6.142, 15.832], [-8.724, 6.748, 15.58], [-11.142, 6.433, 15.134], [-10.085, 8.854, 15.824], [-12.62, 8.374, 15.573], [-13.293, 10.746, 15.827], [-8.366, 10.621, 15.582], [-12.615, 6.822, 17.872], [-7.416, 8.585, 17.386], [-10.078, 7.531, 17.872], [-9.582, 10.54, 17.828], [-12.087, 9.472, 17.827], [-8.045, 5.74, 17.828], [-14.448, 11.412, 17.87], [-6.365, 5.521, 19.898], [-8.488, 7.36, 19.898], [-11.143, 6.441, 19.898], [-10.612, 9.199, 19.898], [-13.266, 8.28, 19.898], [-12.735, 11.038, 19.898], [-7.958, 10.118, 19.898], [-12.735, 6.747, 22.025], [-7.427, 8.586, 22.025], [-10.081, 7.667, 22.025], [-9.55, 10.425, 22.025], [-12.204, 9.506, 22.025], [-7.958, 5.828, 22.025], [-14.328, 11.344, 22.025]]}, "structure_relaxed_by_DFT": {"cell_angstrom": [[-3.716, 6.436, 0.0], [-7.432, 0.0, 0.0], [0.0, 0.0, 27.525]], "elements": ["Ti", "Ti", "Ti", "Si", "Si", "Si", "Ti", "Ti", "Ti", "Ti", "Ti", "Si", "Si", "Si", "Ti", "Ti", "Ti", "Ti", "Ti", "Si", "Si", "Si", "Ti", "Ti", "Ti", "Ti", "Ti", "Si", "Si", "Si", "Ti", "Ti", "Ru", "Ru", "Ru", "Ru", "Ru", "Ru", "Ru", "Ru", "Ru", "Ru", "Ru", "Ru", "Ru", "Ru", "Ru", "Ru", "Ru", "Ru", "Ru", "Ru", "Ru", "Ru", "Ru", "Ru", "Ru", "Ru", "Ru", "Ru"], "positions_angstrom": [[-5.559, 0.001, 5.673], [-4.653, 4.814, 5.672], [-8.368, 1.624, 5.672], [-2.872, 0.001, 5.5], [-5.994, 2.489, 5.5], [-9.71, 3.949, 5.503], [-3.716, 2.146, 6.614], [-7.43, 4.292, 6.614], [-1.835, 0.001, 8.087], [-6.514, 1.591, 8.088], [-10.229, 4.846, 8.089], [-4.486, 0.0, 8.052], [-5.188, 3.886, 8.053], [-8.904, 2.551, 8.052], [-7.432, 4.291, 9.327], [-3.716, 2.145, 9.327], [-5.582, 0.001, 10.595], [-4.639, 4.836, 10.595], [-0.924, 1.602, 10.594], [-2.918, -0.001, 10.624], [-5.973, 2.53, 10.624], [-2.254, 3.91, 10.626], [-3.716, 2.146, 11.874], [-7.43, 4.292, 11.898], [-1.788, -0.014, 13.183], [-6.549, 1.56, 13.184], [-2.807, 4.894, 13.184], [-8.132, 6.445, 13.138], [-5.215, 3.822, 13.138], [-1.512, 2.607, 13.134], [-7.429, 4.291, 14.602], [-3.712, 2.147, 14.514], [-6.31, 6.211, 15.727], [-8.729, 6.686, 15.549], [-11.143, 6.436, 15.079], [-10.04, 8.8, 15.726], [-12.566, 8.405, 15.545], [-13.365, 10.737, 15.731], [-8.42, 10.657, 15.55], [-12.614, 6.802, 17.813], [-7.429, 8.583, 17.415], [-10.096, 7.532, 17.815], [-9.593, 10.523, 17.776], [-12.099, 9.484, 17.774], [-8.027, 5.742, 17.776], [-14.444, 11.421, 17.814], [-6.368, 5.52, 19.814], [-8.491, 7.358, 19.814], [-11.146, 6.439, 19.814], [-10.615, 9.197, 19.814], [-13.269, 8.278, 19.814], [-12.738, 11.036, 19.814], [-7.961, 10.117, 19.814], [-12.738, 6.746, 21.942], [-7.43, 8.584, 21.942], [-10.084, 7.665, 21.942], [-9.553, 10.423, 21.942], [-12.207, 9.504, 21.942], [-7.961, 5.826, 21.942], [-14.331, 11.343, 21.942]]}, "notes_on_the_results": {"known_limit": "The work to part is the strained film's, while the metal's surface energy is the unstrained one. The contact angle, the cap on the work of adhesion and any interface energy therefore mix the two, and may be biased where the strain changes the film's area by over 5%, as it does in this cell. The size of that bias wasn't calculated. ", "warnings": ["The first layer's atoms have moved sideways against one another by 0.7 Å in rms, so that layer has turned or rearranged under the rest of the film, and the results are for that structure. In PET-MAD this placing takes 4.28 J/m² to part, against a median of 4.18 for all 16.", "The ceramic itself would cleave for less than the work of adhesion, at 4.70 J/m².", "By PET-MAD's energies of known phases, these two would react, by 0.54 eV an atom. This is their contact before any new phase has grown."]}, "run_times": ["search of a film's placings with PET-MAD (60 atoms): 60 s on 16 vCPUs (AMD EPYC).", "r²SCAN+rVV10 relaxation of a slab, 5 runs (28 to 60 atoms): 39 to 657 s each on 16 vCPUs (Intel Xeon)."]}